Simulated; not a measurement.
{"formula": "C11H19N3O3", "space_group": "P1", "property": "band gap", "method": {"name": "HSE06, without phonons or spin–orbit coupling, but for the values that name the coupling", "program": "dft", "known_error": "In our tests on crystals of molecules or rare-gas atoms, HSE06's gap was 2 to 4.6 eV narrower than our G₀W₀'s and 3.8 narrower than one measured band gap, though 0.3 above one edge of absorption."}, "notes": ["HSE06's band edges were sought on its k-mesh, at points where the ground state's bands lie at or near their edges, and where its own levels pointed to a narrower gap. So a place that symmetry doesn't fix is usually taken from those bands, and is only rough.", "Coordinates of k are in the reciprocal axes of the conventional cell."], "structure": {"cell": {"a": 5.569, "b": 7.221, "c": 8.06, "alpha": 107.35, "beta": 92.27, "gamma": 105.06}, "sites": [["C", "1a", 0, 0, 0], ["C", "1a", -0.0119, 0.9317, 0.6651], ["C", "1a", 0.1973, 0.4158, 0.2798], ["C", "1a", 0.284, 0.4611, 0.7656], ["C", "1a", 0.4495, 0.0241, 0.4042], ["C", "1a", 0.4649, 0.6663, 0.8499], ["C", "1a", 0.7282, 0.0971, 0.888], ["C", "1a", 0.7574, 0.2899, 0.3328], ["C", "1a", 0.8384, 0.9162, 0.8159], ["C", "1a", 0.8605, 0.5195, 0.1493], ["C", "1a", 0.9246, 0.3457, 0.1959], ["H", "1a", 0.0762, 0.8089, 0.6288], ["H", "1a", 0.1356, 0.0737, 0.7017], ["H", "1a", 0.1073, 0.4781, 0.7171], ["H", "1a", 0.2019, 0.0412, 0.9971], ["H", "1a", 0.2189, 0.5367, 0.4035], ["H", "1a", 0.255, 0.2933, 0.3066], ["H", "1a", 0.2463, 0.3857, 0.8644], ["H", "1a", 0.3194, 0.4729, 0.1927], ["H", "1a", 0.2612, 0.0407, 0.3855], ["H", "1a", 0.3558, 0.3684, 0.6577], ["H", "1a", 0.4308, 0.8631, 0.3743], ["H", "1a", 0.5289, 0.1036, 0.5404], ["H", "1a", 0.5911, 0.004, 0.1635], ["H", "1a", 0.6734, 0.4714, 0.0778], ["H", "1a", 0.6845, 0.6121, 0.6553], ["H", "1a", 0.8717, 0.6419, 0.2705], ["H", "1a", 0.8641, 0.9192, 0.5513], ["H", "1a", 0.946, 0.9051, 0.0832], ["H", "1a", 0.9962, 0.5751, 0.0687], ["O", "1a", 0.431, 0.7818, 0.9894], ["O", "1a", 0.5641, 0.1545, 0.8337], ["O", "1a", 0.7702, 0.4192, 0.4763], ["N", "1a", 0.6105, 0.1002, 0.2883], ["N", "1a", 0.6608, 0.718, 0.7646], ["N", "1a", 0.8923, 0.1728, 0.0382]], "relaxed_in": "r²SCAN+rVV10", "starting_structure": "a measured one from the Crystallography Open Database"}, "values": {"band_gap_eV": 6.16, "gap_type": "indirect", "valence_top_at": "zone-boundary point k = (0, 0.5, 0)", "conduction_bottom_at": "zone-boundary point k = (0.5, 0, 0)", "least_direct_gap_eV": 6.32, "least_direct_gap_at": "near k = (0.37, 0.11, −0.1)", "band_gap_with_spin_orbit_eV": 6.16}, "ground_state": {"method": "r²SCAN+rVV10", "program": "dft", "energy_above_hull_meV_per_atom": 133, "band_gap_eV": 5.01, "magnetic_order": "none"}, "notes_on_the_results": {"notes": ["Spin–orbit coupling doesn't change the gap in r²SCAN on this structure, and so is taken not to change HSE06's.", "The remaining notes are on the crystal's structure and ground state.", "Its volume ends 7% smaller than in the measured structure from which it began. The calculation leaves out thermal and zero-point expansion."]}, "run_times": {"this_property": ["HSE06 single point with band energies (36 atoms, 24 k-points, bands at 5 k-points): 22 s on 16 vCPUs (AMD EPYC).", "r²SCAN single point, 2 runs (36 atoms): 7 s (36 k-points) and 14 s (140 k-points) on 16 vCPUs (AMD EPYC).", "r²SCAN single point with band energies, 3 runs (36 atoms, 36 k-points): from 9 s (bands at 30 k-points) to 15 s (bands at 156 k-points) on 16 vCPUs (AMD EPYC), summing to 38 s.", "r²SCAN+SOC single point with band energies (36 atoms, 36 k-points, with a search for the band edges over many further k-points): 60 s on 16 vCPUs (AMD EPYC).", "Together these used 38 vCPU-minutes.", "Of these, the runs added for a study of the band edges with spin–orbit coupling (methods run: r²SCAN, r²SCAN+SOC) used 32 vCPU-minutes.", "A calculation may also rest on runs that weren't added for it."]}}